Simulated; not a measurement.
{"formula": "Ca2Pt3Ge", "space_group": "R-3m", "property": "optical response and colour of a metal", "method": {"name": "r²SCAN", "program": "dft", "known_error": "In our tests on 21 metals, its reflectance near 633 nm missed the measured one by 4 percentage points in the median, but by 19 to 28 in copper, TiN and AuAl₂, and in an earlier test by 38 in VN."}, "notes": ["The spectrum is that of independent particles, without local fields or spin–orbit coupling. The free electrons' damping isn't calculated, but taken as 0.1 eV. The transitions between bands are smeared by 0.1 eV, and their lifetimes, which would smooth peaks and dips, are left out.", "A reflectance is a flat surface's at normal incidence, and the colour is that of its mirror reflection in daylight. They and ε are means over polarisations. The film is free-standing and has that mean ε, and the sunlight is AM1.5G. The sphere is far smaller than the wavelength, and a value for a range is a mean over photon energy.", "The lowest plasmon is taken as the first energy at which ε₁ rises through zero with an ε₂ under 2, or under 5 if that zero is sharp. The strongest peak of energy loss can lie far higher. Over 8 eV ε₁ often grazes zero, so the plasmon can be many eV wide, and another zero could have counted. Its energy hasn't been tested against measurement."], "values": {"unscreened_plasma_energy_of_free_electrons_eV": 5.25, "least_unscreened_plasma_energy_over_polarisations_eV": 4.24, "polarisation_of_plasmon_and_onset": "along c", "lowest_plasmon_eV": 11.43, "interband_onset_eV": null, "reflectance_percent": {"450 nm": 59, "550 nm": 62, "633 nm": 65, "650 nm": 65}, "permittivity_at_633_nm": {"ε1": -7.8, "ε2": 16}, "interband_ε2": {"0.5 eV": 72, "0.75 eV": 54, "1 eV": 35, "1.25 eV": 22, "1.5 eV": 19, "2 eV": 16, "3 eV": 7.8, "5 eV": 5.3}, "plasmonic_quality_−ε1/ε2_at_633_nm": 0.48, "colour_CIELAB": {"L*": 83, "a*": 0, "b*": 4, "C*": 4}, "sunlight_absorbed_by_an_opaque_piece_percent": 34, "daylight_through_a_10_nm_film_percent": 29, "width_of_hyperbolic_range_eV": 0.0, "absorption_of_a_small_sphere_in_water_um2_per_um3": {"400 to 700 nm": 22, "700 to 1350 nm": 4.8}, "mean_interband_ε2_from_800_to_2500_nm": 39}, "structure": {"cell": {"a": 5.578, "c": 12.335}, "sites": [["Ca", "6c", 0, 0, 0.3746], ["Pt", "9d", 0.5, 0, 0.5], ["Ge", "3a", 0, 0, 0]], "relaxed_in": "r²SCAN", "starting_structure": "a calculated one from the Alexandria database"}, "ground_state": {"method": "r²SCAN", "program": "dft", "energy_above_hull_meV_per_atom": 5, "magnetic_order": "none"}, "notes_on_the_results": {"notes": ["The free electrons' plasma energy is 5.25 eV (4.2 across c and 6.8 along c). The plasmon is given for light polarised along c, where the crystal conducts best. That polarisation's ε₁ first rises through zero at 4.19 eV, but with an ε₂ of 5.5 that is too damped to count as a plasmon. The lowest zero that is sharp, or has little loss, is the plasmon at 11.43 eV.", "Up to 8 eV, the mean ε₂ of the transitions between bands has local peaks of 73 at 0.5 eV and 6.8 at 5.9 eV. For light polarised along c, the ε₂ of the transitions between bands is already over 1 at 0.3 eV, the lowest energy that is looked at, so no onset is given. A clear window, in which it stays under 1 just above the plasmon, is looked for only where the plasmon lies under 5 eV.", "At 633 nm, by axis, ε is −2.8 + 20i across c and −18 + 9.1i along c. Depending on the polarisation, it reflects 56% across c and 82% along c, a contrast of 26 points.", "The absorption of a small sphere of it in water has no strong, clear peak between 0.5 and 5 eV, but rises to 64 μm² per μm³ by 5 eV. The sphere's plasmon needs ε₁ near −3.5 and a small ε₂.", "From 6.85 eV to 7.85 eV, ε₁ is negative for one polarisation and positive for another, and that is the widest of several such stretches. But to count as hyperbolic it has to be larger in size than ε₂ in both, and no such range is 0.05 eV wide. Within that stretch it comes nearest at 7.21 eV, where ε is 1.0 + 4.8i across c and −1.3 + 5.8i along c."]}, "run_times": {"this_property": ["r²SCAN single point with independent-particle optics (6 atoms, 676 k-points, 58 empty bands, k·p interpolation between the k-points): 34 min on 4 vCPUs (AMD EPYC)."]}}